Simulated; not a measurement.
{"formula": "AlNbO4", "space_group": "C2/m", "property": "point defect", "of": {"defect": "interstitial Nb"}, "method": {"name": "HSE06 supercell at one k-point, with the atoms held where r²SCAN left them after a search in PBEsol, and corrected for its size", "program": "VASP 6.6.1, with our DFT code for the band gap and the permittivities, and pydefect 0.10.1 for the correction"}, "notes": ["Charges from +5 to −1 were calculated, in a supercell of 96 atoms whose images lie 10.0 Å apart. There, at one mean-value k-point, away from Γ, VASP relaxed 18 defect structures with PBEsol, and then, with r²SCAN, the best at each charge that the defect held. A relaxation stops, often at its first step in the second functional, once it is predicted to gain under 4 meV more in the first or 8 meV in the second, and that gain is counted. One that runs out of steps may have up to 50 meV left. The size correction (after Kumagai and Oba) uses a static permittivity of 8.0 to 14.4 by axis.", "Each charge's spin was chosen at a k-point that splits degenerate levels, and in PBEsol unless another came close there, so a higher one may be the true one. Only its likeliest places were calculated, so a lower one may have been missed. Only the nearest neighbours are listed, so longer bonds may be left out.", "In such a compound of Nb, HSE06's gap may be too wide as well as too narrow, and the levels' depths err with it.", "The remaining notes are on the crystal's structure and ground state.", "A crystal with this formula and space group has been made, but this one began from another, predicted structure, and needn't have the same arrangement of atoms.", "In a wide-gap oxide of Ti, V, Nb, Ta, Mo or W, the gap in r²SCAN is typically 0 to 15% below the measured edge of absorption, by our tests."], "caution": "Some of these results are doubtful; see the notes after them.", "structure": {"cell": {"a": 11.828, "b": 3.769, "c": 6.611, "beta": 105.91}, "sites": [["Al", "4i", 0.0994, 0, 0.1814], ["Nb", "4i", 0.1905, 0, 0.7521], ["O", "4i", 0.0624, 0, 0.8778], ["O", "4i", 0.1291, 0, 0.4748], ["O", "4i", 0.2659, 0, 0.1721], ["O", "4i", 0.3651, 0, 0.8056]], "relaxed_in": "r²SCAN", "starting_structure": "a calculated one from the Materials Project"}, "values": {"host_band_gap_eV": 4.67, "stable_charges": [5, 4, 3, 2, 1, 0], "transition_levels": [{"charges": "+5/+4", "above_valence_band_eV": 1.77, "below_conduction_band_eV": 2.9}, {"charges": "+4/+3", "above_valence_band_eV": 2.06, "below_conduction_band_eV": 2.61}, {"charges": "+3/+2", "above_valence_band_eV": 2.78, "below_conduction_band_eV": 1.89}, {"charges": "+2/+1", "above_valence_band_eV": 3.7, "below_conduction_band_eV": 0.97}, {"charges": "+1/0", "above_valence_band_eV": 4.11, "below_conduction_band_eV": 0.56}]}, "ground_state": {"method": "r²SCAN", "program": "our DFT code", "energy_above_hull_meV_per_atom": 51, "magnetic_order": "none"}, "notes_on_the_results": {"notes": ["VASP then ran HSE06 on six of the defect's structures and on the perfect cell, with the atoms held. Those are the states that were stable in r²SCAN or might become so, with any other spin that lay lowest in PBEsol but that neither of the two could hold, and the hybrid hasn't tested any other charge. The valence-band top is the perfect cell's highest level, moved by r²SCAN's step from its k-point to the true top, and the gap of 4.7 eV is HSE06's by our DFT code.", "As the Fermi level rises through the gap, the defect's charge goes from +5 to +4, then +3, then +2, then +1, then 0. (+5/+4) lies 1.77 eV above the valence-band top and 2.90 eV below the conduction-band bottom. (+4/+3) lies 2.06 eV above the valence-band top and 2.61 eV below the conduction-band bottom. (+3/+2) lies 2.78 eV above the valence-band top and 1.89 eV below the conduction-band bottom. (+2/+1) lies 3.70 eV above the valence-band top and 0.97 eV below the conduction-band bottom. (+1/0) lies 4.11 eV above the valence-band top and 0.56 eV below the conduction-band bottom. No negative state was found to be stable in the gap.", "Counting from the valence-band top, the study from r²SCAN's energies, in the same gap, has (+5/+4) at 1.74 eV; (+4/+3) at 2.08 eV; (+3/+2) at 2.76 eV; (+2/+1) at 3.58 eV; (+1/0) at 4.37 eV.", "At a charge of +3, with two unpaired electrons and 78% of the atoms' spin on one Nb, it has 6 O at 2.01 to 2.25 Å. At a charge of +2, with one unpaired electron and 91% of the atoms' spin on one Nb, it has 6 O at 2.06 to 2.32 Å. At a charge of +4, with one unpaired electron and 91% of the atoms' spin on one Nb, it has 8 O at 2.02 to 2.46 Å. At a charge of +1, it has 6 O at 2.12 to 2.37 Å. At a charge of +5, it has 4 O at 1.80 to 2.15 Å, and one Al atom has moved 1.9 Å away from it.", "At a charge of +5, HSE06 leaves a force of 0.8 eV/Å, net of any in the perfect cell, on an atom, so that state might gain up to some tenths of an eV by relaxing.", "Where Nb has a partly filled d or f shell, its levels are less sure, since its structures and spins come from semilocal functionals, and a hybrid too can misplace such a shell. At a charge of +5 the correction for the cell's size is 3.9 eV. It takes the charge as a point, and hasn't been tested here at so high a charge, so what rests on that state is less sure than usual.", "The remaining notes are on the crystal's structure and ground state.", "The crystal lies 51 meV per atom above another structure of this formula, one from the Materials Project in space group C2/m too but with its atoms arranged differently."], "on_the_method": {"known_error": "This sort of defect wasn't checked systematically, but donors' levels deeper than 0.1 eV were 0.3 eV from measured ones on average, and anion vacancies' 0.5 eV."}}, "run_times": {"this_property": ["Our DFT code, r²SCAN single point (12 atoms, 72 k-points): 9 s on 4 vCPUs (AMD EPYC).", "Our DFT code, HSE06 single point with band energies (12 atoms, 36 k-points, bands at 4 k-points): 29 s on 16 vCPUs (AMD EPYC).", "Our DFT code, r²SCAN single point with band energies (12 atoms, 128 k-points, bands at 4 k-points): 12 s on 4 vCPUs (AMD EPYC).", "Our DFT code, r²SCAN DFPT Γ-point phonons, permittivity and Born charges with their ground state (12 atoms, 72 k-points, further k-points of its own for the field's response): 18 s on 16 vCPUs (AMD EPYC).", "pydefect, finite-size charge corrections, 26 runs: 2 to 3 s each on 4 vCPUs, summing to 70 s.", "Its runs, timed or not, include those on the perfect crystal, and the semilocal search for the defect's structures."]}}